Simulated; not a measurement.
{"formula": "CsAmW2O8", "space_group": "C2/c", "property": "Bader charges", "method": {"name": "r²SCAN, with Bader's analysis of the density", "program": "our DFT code", "known_error": "In our tests on over 100 crystals, our DFT code's and VASP's mean charges of an element differed by 0.01 e in the median, and by about 0.3 e at most, in perchlorates, where our DFT code's match a calculation with all the electrons."}, "notes": ["Sites are numbered by element in the order of the structure's list, and are given only where an element's atoms differ by 0.05 e or more.", "A Bader charge is not an oxidation state: in a salt it's usually smaller, and in an alloy it also counts how the atoms share the space.", "Our own script averages the atoms' charges, and gives any maximum of the density on a bond between two like atoms of a non-metal or metalloid to those atoms.", "The values leave out spin–orbit coupling.", "The remaining notes are on the crystal's structure and ground state.", "Rough estimates, from structures that learned potentials relaxed, put some other structures of this formula higher, and DFT didn't calculate them.", "Nearly all the compounds of Am from which the hull is built are copies of like elements' compounds, so a missing competing phase is likelier than usual.", "A partly filled 5f shell has several states in r²SCAN, and a calculation can end in one that is up to 0.1 eV per atom above the lowest, with another gap and another ranking of the magnetic orders. In our tests against measurement, r²SCAN bound trivalent americium too weakly, by about 0.8 eV for each Am atom, and tetravalent by 0.4. So it can make americium divalent where it really isn't.", "The ground state's moments on americium are the spins alone, without the orbital moments that spin–orbit coupling brings. In trivalent americium, the usual kind, the orbital moment cancels the spin, so americium may really have no moment.", "r²SCAN puts the filled 5f levels of americium too high and the empty ones too low, so the real gap may be much wider than r²SCAN's, as it was by 1.5 to 2 eV in our tests of three dioxides.", "The ground state's band edges weren't searched for again with spin–orbit coupling, so its gap with that may be too wide. The ground state's two gaps alone don't show whether spin–orbit coupling has inverted the bands.", "With spin–orbit coupling a gap in r²SCAN is usually too narrow, unless the bands are inverted, so it needn't be nearer the real one than the gap without.", "r²SCAN can choose the wrong magnetic order, or give one to a crystal that really has none."], "caution": "The crystal's structure or ground state is in some doubt; see the notes after the results.", "structure": {"cell": {"a": 10.877, "b": 10.79, "c": 7.678, "beta": 130.34}, "sites": [["Cs", "4e", 0, 0.1964, 0.25], ["Am", "4e", 0, 0.7733, 0.25], ["W", "8f", 0.191, 0.4975, 0.7267], ["O", "8f", 0.0231, 0.3953, 0.9709], ["O", "8f", 0.1373, 0.0775, 0.7026], ["O", "8f", 0.1842, 0.4348, 0.4311], ["O", "8f", 0.2286, 0.1547, 0.1382]], "relaxed_in": "r²SCAN", "starting_structure": "a guess, made by putting other elements into another crystal's structure, with its cell estimated from like compounds, by learned potentials and a fit to DFT's volumes"}, "values": {"mean_charges_e": {"Cs": 0.88, "Am": 2.24, "W": 3.06, "O": -1.16}, "charges_of_unlike_sites_e": {"O1": -1.24, "O2": -1.12, "O3": -1.1, "O4": -1.17}, "mean_basin_volumes_Å3": {"Cs": 29.2, "Am": 17.5, "W": 9.2, "O": 13.3}}, "ground_state": {"method": "r²SCAN", "program": "our DFT code", "energy_above_hull_meV_per_atom": 0, "magnetic_order": "ferromagnetic", "kind_of_order_is_decided_in_this_method": false}, "notes_on_the_results": {"notes": ["The remaining notes are on the crystal's structure and ground state.", "The magnetic order is undecided, since the lowest states are too close to rank with confidence.", "A distortion to a lower symmetry shifts atoms by up to 0.07 Å, which is averaged out in the structure that is given."]}, "run_times": {"this_property": ["Our DFT code, r²SCAN single point with Bader charges (96 atoms, 40 k-points, spin-polarised): 24 min on 16 vCPUs (Intel Xeon)."]}}